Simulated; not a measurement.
{"step": "Ru(C6H6)* → Ru* + C6H6*", "abbreviations": {"C6H6": "benzene, C6H6"}, "face": "Ru(0001)", "about": "Part of a network of reactions for the thermal atomic layer deposition of Ru on itself. The slab was cut from the crystal at rev-vdW-DF2's lattice (a = 2.711, c = 4.276 Å), and is 6.4 Å thick, with its lowest 50% of atoms held. In rev-vdW-DF2's tests of this slab with Cl, CO and an adatom, a finer k-mesh than the energies' moved an energy of adsorption by up to 0.01 eV (0.5%), a wider cell (where the site was the same) by 0.01 eV (0.6%), and more held layers by 0.07 eV (3.3%), where the percentages are of those energies' mean size.", "method": "Plane-wave PAW DFT in our DFT code. rev-vdW-DF2 made the structures and vibrations, from starts that learned potentials proposed, and r²SCAN+rVV10, optB88-vdW and RPBE are single points on those structures. optB88-vdW is close kin to rev-vdW-DF2, so their agreement shows little, and RPBE has no dispersion, so it binds large fragments too weakly. A star marks what is adsorbed. Each fragment is alone in its cell on a clean face, where a film that grows is crowded and rough. Energies are electronic, with no zero-point energy unless they say so. The slab is Ru64, with its lowest 32 atoms held, in a cell of 1.02 nm² by 25 Å, with a dipole correction. Its k-mesh is 2×2 shifted for structures and 3×3 shifted for energies, which are extrapolated from a Gaussian smearing of 0.2 eV. Each energy had a search for lower electronic states. rev-vdW-DF2's also tested for a magnet, and the other methods have spin only where it found one. Wavenumbers are with the slab held still, so by the reduced mass the stretch of a bond to one of its atoms is too low, by up to about half where that atom is much the lighter. Reactants and products are each at their lowest found, and apart, from runs that aren't among those timed here. Atoms count as bonded within 1.22 times the sum of their covalent radii plus 0.1 Å, and hollows of different stacking aren't told apart.", "search": "The learned potential PET-MAD began 32 scans, and refined the lowest, which it also tried at 24 other places. Another learned potential climbed from 32 copies of the lowest tops. DFT tried 2 of the lowest paths, and a lower one may exist. Moves between sites and conformers are taken to be faster than the step. One calculator jumped between all these structures, which is the likely cause of any warning on its trajectory's energy.", "known_errors": ["Against 15 barriers of small molecules on Ru, Rh, Ir and NiAl, derived from measurements (three are those of functionals that match molecular beams, one of them RPBE), the mean absolute error was 0.41 eV (46% of the mean size) in rev-vdW-DF2, 0.50 (55%) in r²SCAN+rVV10, 0.35 (39%) in optB88-vdW and 0.16 (18%) in RPBE. On average rev-vdW-DF2 put the 7 from the gas 0.56 eV (77%) too low, the 5 splittings on the surface 0.29 eV (31%) too low and the 3 recombinations 0.28 eV (22%) too high. In rev-vdW-DF2, 29 differences between them of over 0.2 eV (0.87 on average) were 58% off, and 86% had the right sign. So rev-vdW-DF2 missed our pass mark (0.2 eV and 25%, with differences under 50% off and 85% right in sign). RPBE met it. Trends between faces are barely tested. No measured case had a halogen, a precursor or a large ligand, or was on Mo or a silicide.", "In all 26 whole reactions that were checked against tabulated enthalpies (of metal halides, carbonyls and RuO₄), all four methods put the way from the gaseous precursor to the film too far uphill, by a mean 1.6 to 1.9 eV a molecule (47% to 57% of the mean size). Their spread doesn't show this error, and how it's shared among the steps is unknown.", "A random 162 steps were searched again on PET-MAD alone, about three times as hard and from another seed. In rev-vdW-DF2 its top was over 0.1 eV lower (about 14% of a typical barrier) in 24, and that much higher in 11. Only 10 of the lower ones were converged saddles that lead to the products, and those were at most 0.5 eV lower.", "As a test of the program alone, VASP made r²SCAN+rVV10 single points on the same structures for 1099 steps of smaller fragments without spin. Its barriers differed from our DFT code's by a mean 0.004 eV (0.6% of their mean size), and by at most 0.03."], "outcome": "The top is a saddle that was converged on DFT's forces, with a negative curvature along its mode. DFT relaxations from its two sides gave the structures before and after it. Those could stop at 0.05 eV/Å, so either may be a shelf and no true minimum. It's the highest point of a path of several stages, not all of which DFT followed.", "top_above_the_reactants_eV": {"rev-vdW-DF2": 0.63, "r²SCAN+rVV10": 0.64, "optB88-vdW": 0.75, "RPBE": 1.38, "range": "0.75 eV, 88% of their mean size (0.12 eV without RPBE)"}, "reaction_energy_eV": {"rev-vdW-DF2": -0.42, "r²SCAN+rVV10": -0.5, "optB88-vdW": -0.25, "RPBE": 0.34, "range": "0.84 eV, 223% of their mean size (0.25 eV without RPBE)", "signs": "differ, but only by RPBE's"}, "rates": {"about": "By transition-state theory, at kT/h over the highest in free energy of the top and the two sides, with no tunnelling, diffusion or count of equivalent paths. Where two fragments meet, a constant is per site, and is to be multiplied by both coverages. The adsorbate's atoms vibrate harmonically on a rigid slab, with imaginary modes and those under 50 cm⁻¹ raised to that, which understates the entropy of what is loosely bound.", "°C": [200, 300, 400], "forward": {"rev-vdW-DF2_zero_point_change_to_the_top_eV": -0.08, "rev-vdW-DF2_prefactor_over_the_top_at_300_°C_per_s": "1.7e+11", "log10_rate_constant_per_s": {"rev-vdW-DF2": [5.4, 6.4, 7.1], "r²SCAN+rVV10": [5.3, 6.4, 7.1], "optB88-vdW": [4.1, 5.3, 6.2], "RPBE": [-2.7, -0.2, 1.5], "range": [8.1, 6.6, 5.6], "range_without_RPBE": [1.3, 1.1, 0.9]}}, "backward": {"rev-vdW-DF2_zero_point_change_to_the_top_eV": 0.0, "rev-vdW-DF2_prefactor_over_the_top_at_300_°C_per_s": "1.1e+12", "log10_rate_constant_per_s": {"rev-vdW-DF2": [0.9, 2.8, 4.2], "r²SCAN+rVV10": [-0.1, 2.0, 3.5], "optB88-vdW": [1.3, 3.2, 4.5], "RPBE": [0.9, 2.8, 4.2], "range": [1.4, 1.2, 1.0], "range_without_RPBE": [1.4, 1.2, 1.0]}}}, "in_rev-vdW-DF2": {"apart": {"Ru(C6H6)*": "Ru to 3 Ru", "Ru*": "Ru to 3 Ru", "C6H6*": "C to 1 Ru (×3)"}, "along_the_path": {"before": {"eV_against_the_top_on_the_structures_mesh": -0.4, "parting_Ru1–C2_Å": 2.06, "bonded": "Ru to 3 Ru; C to 1 Ru (×5)"}, "top": {"eV_against_the_top_on_the_structures_mesh": 0.0, "parting_Ru1–C2_Å": 2.63, "bonded": "Ru to 3 Ru; C to 1 Ru (×6)"}, "after": {"eV_against_the_top_on_the_structures_mesh": -0.12, "parting_Ru1–C2_Å": 3.21, "bonded": "Ru to 3 Ru; C to 1 Ru (×6)"}}, "at_the_top": {"bonds_to_the_slab_Å": {"Ru1–Ru(s)": [2.33, 2.34, 2.55], "C2–Ru(s)": [2.27], "C4–Ru(s)": [2.23], "C6–Ru(s)": [2.33], "C8–Ru(s)": [2.23], "C10–Ru(s)": [2.25], "C12–Ru(s)": [2.25]}, "own_bonds_Å": {"C2–C4": 1.47, "C4–C6": 1.43, "C6–C8": 1.46, "C8–C10": 1.43, "C2–C12": 1.44, "C10–C12": 1.46}, "bader_charge_e": -0.46, "bader_charges_e": {"Ru1": -0.02, "C2": -0.13, "C4": -0.09, "C6": -0.11, "C8": -0.11, "C10": -0.11, "C12": -0.1}, "work_function_eV": {"clean": 5.3, "with_it": 4.19}, "d_band_centre_of_the_bonded_atoms_when_clean_eV": -1.46, "largest_move_of_a_slab_atom_Å": 0.19, "wavenumbers_cm-1": "57i 80 98 112 126 196 282 315 323 432 448 535 544 594 769 790 810 841 854 862 896 915 944 1008 1075 1109 1121 1272 1321 1345 1365 1404 1417 2684 3045 3050 3059 3063 3069", "structure_Å": "Ru1 0.00 0.00 1.74; C2 0.70 2.47 2.32; H3 0.27 1.68 2.98; C4 2.16 2.54 2.26; H5 2.72 1.70 2.67; C6 2.81 3.81 2.19; H7 3.85 3.88 2.52; C8 2.02 5.04 2.19; H9 2.50 5.95 2.53; C10 0.59 4.97 2.20; H11 0.03 5.84 2.54; C12 -0.09 3.67 2.24; H13 -1.10 3.66 2.65; Ru(s) 1.51 0.40 0.01; Ru(s) -0.03 -1.97 0.13; Ru(s) -1.56 0.44 0.05; Ru(s) -0.03 2.78 0.18; Ru(s) 2.71 2.78 0.11; Ru(s) 1.33 5.17 0.07"}}, "run_times": ["a search for a fragment's poses with the learned potential PET-MAD (77 atoms): 221 s on 16 vCPUs (AMD EPYC).", "a search for a step's saddles with the learned potential PET-MAD (77 atoms): 1,666 s on 16 vCPUs (AMD EPYC).", "rev-vdW-DF2 search for a saddle and its ends in our DFT code, with the learned potential PET-MAD choosing the steps (77 atoms): 880 s on 16 vCPUs (AMD EPYC).", "rev-vdW-DF2 relaxation of a slab in our DFT code (64 atoms): 29 s on 16 vCPUs (AMD EPYC).", "rev-vdW-DF2 single point on a slab in our DFT code, with a search for lower electronic states, 3 runs (64 to 77 atoms): 18 to 399 s each on 16 vCPUs (AMD EPYC).", "r²SCAN+rVV10 single point on a slab in our DFT code, with a search for lower electronic states, 2 runs (64 to 77 atoms): 115 to 190 s each on 16 vCPUs (AMD EPYC).", "optB88-vdW single point on a slab in our DFT code, with a search for lower electronic states, 2 runs (64 to 77 atoms): 35 to 70 s each on 16 vCPUs (AMD EPYC).", "RPBE single point on a slab in our DFT code, with a search for lower electronic states, 2 runs (64 to 77 atoms): 31 to 64 s each on 16 vCPUs (AMD EPYC).", "searches for saddles and their ends with a learned potential, and not DFT (77 atoms): 33 s on one shared H100.", "rev-vdW-DF2 force constants of an adsorbate by finite differences in our DFT code, 3 runs (77 atoms): 391 to 542 s each on 16 vCPUs (AMD EPYC)."]}